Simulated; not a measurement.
{"property": "migration barrier of a dopant or an impurity", "host": "GeO2", "host_structure": "rutile", "guest": "Cr", "defect": "interstitial Cr", "charge": 3, "unpaired_electrons": 3, "choice_of_charge": "A rough first look in r²SCAN tried the charges +3, +2, +1 and 0, and set aside 0, for which it had no lowest form that held its carriers. This one was taken as the lowest of the rest over part of the gap. It needn't be the stable one at a given Fermi level.", "definition": "The highest point of the lowest path that was found on which the guest can travel without end in at least one direction, counted from the defect's lowest form (a form is a relaxed local minimum), at a fixed charge and spin. As for diffusion in equilibrium, the path needn't pass through that form, though a guest that starts there has to get out of it first. The guest may take a host atom's site while that atom stays beside it (within 3.3 Å for the lowest form, unless the path has a lower one, and about 4.7 Å on the way, or 0.3 Å more in the larger cell). It leaves out the energy to form the defect, and any trapping at others.", "method": "Plane-wave PAW DFT in our DFT code, on the host's r²SCAN lattice, with the supercell fixed and all atoms free. Forms were relaxed from many starts and joined by climbing-image elastic bands, in r²SCAN at 420 eV, in 96 sites with one mean-value k-point. The search then went on from its low forms and hops in 288 sites with one mean-value k-point. In all it took 79 relaxations and 76 bands in r²SCAN. r²SCAN's barrier is from single points on the deciding structures, at 520 eV with 2×2×2 k-points. HSE06's adds to each of those the change from r²SCAN to HSE06 in the 96-site cell, where both relaxed the forms and the bands. HSE06 had no search of its own. The number of unpaired electrons was held, and a path on which it changes could be lower. A charged cell has a uniform background, and no correction, which would nearly cancel in a barrier. There is no zero-point, thermal, spin–orbit or added dispersion term.", "known_errors": "Against measured barriers of interstitials, r²SCAN missed 13 in covalent semiconductors, mostly silicon, by 0.11 eV on average (at worst 0.75 too low); 5 of H, Li and He in TiO₂, SnO₂ and In₂O₃ by 0.42 eV on average (at worst 1.15 too low); and 10 loosely measured ones, most in nitrides, by 0.43 eV on average (at worst 1.15 too low). HSE06 did about as well. None was of a halogen or in HfO₂, ZrO₂ or Al₂O₃, and a measured barrier can include trapping or be along a harder direction. The search can miss a lower form or path. A second one, with other random starts and twice the effort, moved 3 of 97 barriers by over 0.1 eV. VASP, on the same structures, came within 0.02 eV of 18 r²SCAN barriers of closed-shell defects in hosts with a gap, on average, and 0.11 at worst.", "migration_barrier_eV": {"r2SCAN": 1.79, "HSE06": 1.74}, "r2SCAN_barrier_is_for_travel": "along [1 0 0]", "directions": {"about": "These are r²SCAN's as relaxed, and those by extent count from form A. Directions and planes are in the conventional cell, and stand for their equivalents, which together may span more dimensions than one path does. All but the lowest had a lighter search, and so are upper bounds.", "r2SCAN_barriers_by_extent_of_travel_eV": {"along [1 0 0]": 1.79, "in all three dimensions": 1.88}}, "path": {"about": "Structures and energies here are r²SCAN's as relaxed, before the final single points, and energies count from form A. A letter stands for all of a form's copies by symmetry, and a hop may be taken either way. Up to five of the lowest forms are listed, with those on the path. Other atoms than those named may lie well off their sites.", "forms": {"A": {"r2SCAN_energy_eV": 0.0, "is": "Cr between the sites. Nearest to the guest are 6 O at 1.85 to 1.98 Å."}, "B": {"r2SCAN_energy_eV": 0.39, "is": "Cr on a site of Ge, with a displaced Ge atom 3.3 Å from it. Nearest to the guest are 6 O at 1.93 to 1.98 Å."}, "C": {"r2SCAN_energy_eV": 0.5, "is": "Cr between the sites. Nearest to the guest are 6 O at 1.84 to 2.11 Å."}, "D": {"r2SCAN_energy_eV": 0.72, "is": "Cr on a site of Ge, with a displaced Ge atom 3.6 Å from it. Nearest to the guest are 6 O at 1.91 to 2.05 Å."}, "E": {"r2SCAN_energy_eV": 0.75, "is": "Cr on a site of Ge, with a displaced Ge atom 2.8 Å from it. Nearest to the guest are 6 O at 1.88 to 2.12 Å."}, "F": {"r2SCAN_energy_eV": 0.8, "is": "Cr 0.3 Å from a site of Ge, with a displaced Ge atom 2.5 Å from it. Nearest to the guest are 6 O at 1.84 to 2.16 Å."}, "G": {"r2SCAN_energy_eV": 1.68, "is": "Cr between the sites, with a displaced Ge atom 2.9 Å from it. Nearest to the guest are 4 O at 1.82 to 2.00 Å."}}, "hops": [{"hop": 1, "between": ["A", "C"], "largest_moves": "Ge by 1.0 Å", "r2SCAN_energies_along_it_eV": [0.0, 0.25, 0.68, 0.57, 0.5]}, {"hop": 2, "between": ["C", "G"], "largest_moves": "Cr by 1.0 Å", "r2SCAN_energies_along_it_eV": [0.5, 0.66, 1.27, 1.77, 1.68]}, {"hop": 3, "between": ["G", "F"], "largest_moves": "Cr by 0.8 Å", "r2SCAN_energies_along_it_eV": [1.68, 1.79, 1.35, 0.88, 0.8], "is_the_highest": true, "its_moments_or_occupations_change_on_the_way": true}, {"hop": 4, "between": ["F", "E"], "largest_moves": "Ge by 1.5 Å", "r2SCAN_energies_along_it_eV": [0.8, 1.13, 1.37, 1.07, 0.75]}, {"hop": 5, "between": ["E", "D"], "largest_moves": "Ge by 1.4 Å", "r2SCAN_energies_along_it_eV": [0.75, 1.08, 1.34, 1.04, 0.72]}, {"hop": 6, "between": ["D", "B"], "largest_moves": "Ge by 1.2 Å", "r2SCAN_energies_along_it_eV": [0.72, 1.05, 0.69, 0.44, 0.39]}], "a_sequence_of_hops_that_repeats": [1, 2, 3, 4, 5, 6, 6, 5, 4, 3, 2, 1], "at_the_highest_saddle": "Nearest to the guest are 3 O at 1.77 to 1.87 Å and 1 O at 2.22 Å."}, "r2SCAN_as_relaxed_by_sites_in_the_supercell_eV": {"96": 1.87, "288": 1.79, "96, for the larger cell's form and saddle": 1.79}, "structures": {"about": "The cells are the host's r²SCAN ones. The atoms are those within 4.5 Å of the guest, in Å from it, as r²SCAN relaxed them. The saddle needn't lie beside the lowest form.", "space_group": "P4_2/mnm (136)", "conventional_cell_ang": [[4.41, 0.0, 0.0], [0.0, 4.41, 0.0], [0.0, 0.0, 2.87]], "supercell_ang": [[8.821, 8.821, 8.609], [8.821, -8.821, -8.609], [-8.821, 8.821, -8.609]], "lowest_form": ["Cr 0.00 0.00 0.00", "O 0.95 1.59 0.00", "O -0.95 -1.59 0.00", "O -1.29 0.76 1.30", "O 1.29 -0.76 1.30", "O -1.29 0.76 -1.30", "O 1.29 -0.76 -1.30", "Ge -2.57 0.04 0.00", "Ge 2.57 -0.04 0.00", "Ge 0.05 2.44 1.46", "Ge 0.05 2.44 -1.46", "Ge -0.05 -2.44 1.46", "Ge -0.05 -2.44 -1.46", "O 0.85 1.39 2.81", "O -0.85 -1.39 2.81", "O 0.85 1.39 -2.81", "O -0.85 -1.39 -2.81", "O -0.88 3.13 0.00", "O 0.88 -3.13 0.00", "O 3.11 0.87 -1.45", "O -3.11 -0.87 -1.45", "O 3.11 0.87 1.45", "O -3.11 -0.87 1.45", "Ge 2.19 0.03 2.86", "Ge -2.19 -0.03 2.86", "Ge 2.19 0.03 -2.86", "Ge -2.19 -0.03 -2.86", "O -3.62 1.44 0.00", "O 3.62 -1.44 0.00", "O 1.38 3.66 1.44", "O 1.38 3.66 -1.44", "O -1.38 -3.66 1.44", "O -1.38 -3.66 -1.44", "O -0.89 3.08 2.87", "O -0.89 3.08 -2.87", "O 0.89 -3.08 2.87", "O 0.89 -3.08 -2.87"], "highest_saddle": ["Cr 0.00 0.00 0.00", "O -0.12 0.80 1.58", "O -0.64 -1.70 -0.16", "O -0.11 0.67 -1.75", "O 1.64 -0.95 1.15", "O -2.04 1.00 -0.12", "O 2.03 1.33 -0.15", "O 1.81 -1.07 -1.56", "Ge 2.73 -0.28 -0.19", "Ge 0.81 -0.19 2.78", "Ge -1.47 2.11 1.36", "O -0.54 2.85 -0.13", "Ge -1.43 2.05 -1.62", "Ge 0.80 -0.21 -3.02", "O -0.51 -1.58 2.69", "Ge -1.46 -2.51 1.30", "O -2.76 -1.09 1.30", "Ge -1.46 -2.50 -1.60", "O -2.76 -1.09 -1.58", "O -0.51 -1.61 -2.98", "Ge -3.63 -0.27 -0.14", "O 2.17 1.16 2.70", "O -2.32 1.19 2.76", "O 2.16 1.17 -2.97", "Ge 2.98 2.19 1.34", "O 2.12 -3.35 -0.14", "O -2.30 1.16 -3.03", "O 1.61 3.41 1.30", "O -0.09 -3.82 1.29", "Ge 2.96 2.21 -1.62", "O -2.32 -3.34 -0.15", "O -0.61 2.94 2.77", "O 1.61 3.42 -1.58", "O -0.09 -3.82 -1.58", "O 3.85 -1.68 -0.12", "Ge 2.99 -2.66 1.34", "O -0.57 2.89 -3.03", "O -0.06 0.65 4.20", "Ge 2.98 -2.64 -1.65", "Ge 0.74 4.28 -0.14", "O 4.18 0.53 1.15", "O 4.17 0.51 -1.42"]}, "warnings_in_any_run_including_those_set_aside": {"cutoff_below_recommended": "The cutoff of 420 eV is below the recommended 500 eV.", "changed_orbitals": "An atom's p, d or f electrons moved to other orbitals or atoms between two SCF runs.", "changed_spin": "The magnetic moment of an atom or the cell changed by 0.5 Bohr magnetons between two SCF runs.", "neb_electronic_states": "The barrier may be based on energies from two different electronic states.", "band_order_not_read": "Two electronic states cross at the path's highest point.", "neb_end_point": "The last end point is at least 1.684 eV higher than another geometry on the same side of the energy maximum, so the barrier from this end point is underestimated."}, "run_times": ["a first look at one charge, with several r²SCAN relaxations side by side, in our DFT code (97 atoms): 872 s on 16 vCPUs (AMD EPYC).", "a stretch of the search, which is many r²SCAN relaxations and elastic bands, in our DFT code, 3 runs (97 atoms): 164 to 7,239 s each on 16 vCPUs (AMD EPYC).", "r²SCAN single point, in our DFT code, 4 runs (97 atoms): 18 to 41 s each on 16 vCPUs (AMD EPYC).", "a stretch of the search, which is many r²SCAN relaxations and elastic bands, in our DFT code, 2 runs (289 atoms): 6,131 to 6,745 s each on 32 vCPUs (AMD EPYC).", "r²SCAN single point, at the higher cutoff and on the finer mesh, in our DFT code, 4 runs (289 atoms): 726 to 1,088 s each on 16 vCPUs (AMD EPYC).", "relaxations in r²SCAN and then in HSE06, in our DFT code (97 atoms): 205 s on 16 vCPUs (AMD EPYC).", "elastic bands in r²SCAN and then in HSE06, with their ends' relaxations, in our DFT code, 3 runs (97 atoms): 1,043 to 1,701 s each on 16 vCPUs (AMD EPYC).", "HSE06 single point, in our DFT code (97 atoms): 158 s on 16 vCPUs (AMD EPYC)."]}